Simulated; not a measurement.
{"formula": "Tl2(OH)Cl", "space_group": "P2_1/m", "property": "relaxed structure and formation energy", "method": {"name": "r²SCAN+rVV10", "program": "our DFT code", "known_error": "On layered crystals in our tests, it missed measured formation enthalpies by 0.08 eV per atom and volumes by 1.9% on average. Its competing phases and elements may have used any of our builds. Put on one zero, their energies agreed within 0.13 meV per atom in nine of ten, but about one magnetic run in fifty ended in another state."}, "notes": ["The values with spin–orbit coupling rest on a further run, with no atom moved. All the others leave it out. In our tests on six compounds, our DFT code and VASP differed by 0.01 eV per atom on average in the coupling's effect on the formation energy.", "The hull is built from a list of measured and predicted phases of these elements, in the same method. Most of those were relaxed by a learned potential and then loosely by DFT, which in a few left the potential's cell as it was.", "Without spin–orbit coupling, which lowers free atoms of Tl, Pb, Bi and Po, the cohesive energy is too high.", "The formation energy leaves out zero-point energy, which matters with so much hydrogen.", "A label such as Tl1 counts that element's sites, in the structure's order.", "The formation energy is relative to hcp Tl, O₂ molecules, H₂ molecules and Cl₂ molecules.", "Our list of phases has no other structure of this formula, so none was compared.", "The gap in r²SCAN+rVV10 is typically 20 to 30% too narrow, by our tests.", "With spin–orbit coupling a gap in r²SCAN+rVV10 is usually too narrow, so it needn't be nearer the real one than the gap without."], "structure": {"cell": {"a": 6.538, "b": 3.98, "c": 8.476, "beta": 110.37}, "sites": [["Tl", "2e", 0.2125, 0.25, 0.3602], ["Tl", "2e", 0.7156, 0.25, 0.966], ["O", "2e", 0.0612, 0.25, 0.8721], ["H", "2e", 0.1255, 0.25, 0.7846], ["Cl", "2e", 0.7452, 0.25, 0.3585]], "relaxed_in": "r²SCAN+rVV10", "before_relaxation": {"source": "a calculated one, made by putting other elements into a structure from the Materials Project or the Crystallography Open Database and relaxing it with the learned potential PET-OMat", "space_group": "P2_1/m", "cell": {"a": 6.86, "b": 4.157, "c": 8.861, "beta": 110.09}, "sites": [["Tl", "2e", 0.1942, 0.25, 0.373], ["Tl", "2e", 0.7318, 0.25, 0.962], ["O", "2e", 0.0674, 0.25, 0.8811], ["H", "2e", 0.1269, 0.25, 0.7952], ["Cl", "2e", 0.7425, 0.25, 0.361]]}}, "values": {"formation_energy_eV_per_atom": -1.001, "energy_above_hull_meV_per_atom": 16, "cohesive_energy_eV_per_atom": 3.24, "band_gap_eV": 2.3, "gap_is_direct": false, "least_direct_gap_eV": 2.46, "density_g_per_cm3": 7.41, "volume_Å3_per_atom": 20.67, "magnetic_order": "none", "formation_energy_with_spin_orbit_eV_per_atom": -0.938, "band_gap_with_spin_orbit_eV": 2.14, "least_direct_gap_with_spin_orbit_eV": 2.32, "dimensions_of_bonding": 2, "is_polar": false, "nearest_neighbours_Å": {"O–H": 0.97, "Tl–O": 2.56, "H–Cl": 2.62}, "neighbours": {"Tl1": "2 O at 2.93 Å, 3 Cl (2 at 3.04 and 1 at 3.05 Å) and 2 Tl at 3.57 Å [1 more Cl at 3.49 Å]", "Tl2": "3 O (2 at 2.56 and 1 at 2.64 Å), 1 Cl at 3.26 Å and 5 Tl (2 at 3.57, 2 at 3.66 and 1 at 3.76 Å) [2 more Cl at 3.85 Å]", "O": "1 H at 0.97 Å and 5 Tl (2 at 2.56, 1 at 2.64 and 2 at 2.93 Å)", "H": "1 O at 0.97 Å, facing 2 Cl at 2.62 Å (O–H···Cl 130°)", "Cl": "2 H at 2.62 Å (bonded to other atoms) and 4 Tl (2 at 3.04, 1 at 3.05 and 1 at 3.26 Å)"}, "lowest_mixture_of_other_formulas": [{"formula": "TlOH", "space_group": "P2_1", "share_of_atoms": 0.6, "formation_energy_eV_per_atom": -0.886, "structure_is_from": "Alexandria"}, {"formula": "TlCl", "space_group": "Pm-3m", "share_of_atoms": 0.4, "formation_energy_eV_per_atom": -1.214, "structure_is_from": "the Materials Project"}], "energy_above_that_mixture_meV_per_atom": 16}, "notes_on_the_results": {"notes": ["DFT reaches this structure both by itself and after a learned potential has taken the relaxation's first steps. No distortion of lower symmetry was looked for, except any that an order of spins or orbitals brings, so the crystal may be unstable against one.", "Through its 2 O and 3 Cl, Tl1 shares a face with 1 Tl, edges with 4 Tl, and corners with 6 Tl (Tl–O/Cl–Tl 79 to 171°). Through its 3 O and 1 Cl, Tl2 shares a face with 1 Tl, edges with 2 Tl, and corners with 8 Tl (Tl–O/Cl–Tl 79 to 171°).", "The strongest bonds, judged by their lengths, form layers, and the shortest contact between those is Tl–Cl at 3.49 Å.", "No moments survive from a start with parallel spins.", "The band gap is indirect, from a point near k = (0.48, 0, −0.2) to a point near k = (0.5, 0.45, −0.5). The least direct gap lies at a point near k = (0.5, 0.45, −0.5). Here k is in the reciprocal axes of the conventional cell."]}, "run_times": {"relaxation_and_ground_state": ["Our DFT code, r²SCAN+rVV10 single point, 3 runs (10 atoms): from 4 s (36 k-points) to 15 s (36 k-points, spin-polarised) on 4 vCPUs (Intel Xeon), summing to 29 s.", "Our DFT code, r²SCAN+rVV10 relaxation, 2 runs (10 atoms): 11 s (192 k-points, 2 steps) and 12 s (48 k-points, 13 steps) on 16 vCPUs (Intel Xeon).", "Our DFT code, r²SCAN+rVV10 relaxation (10 atoms, 32 k-points, 10 steps): 34 s on 4 vCPUs (Intel Xeon).", "Our DFT code, r²SCAN+rVV10 single point with band energies (10 atoms, 50 k-points, bands at 99 k-points): 5 s on 16 vCPUs (Intel Xeon).", "Our DFT code, r²SCAN+rVV10 single point with band energies, 2 runs (10 atoms, 50 k-points): 13 s (bands at 19 k-points) and 17 s (bands at 51 k-points) on 4 vCPUs (Intel Xeon).", "Our DFT code, r²SCAN+rVV10+SOC single point with band energies, 2 runs (10 atoms, 36 k-points): 7 s (with a search for the band edges over many further k-points) and 17 s (bands at 15 k-points) on 16 vCPUs (Intel Xeon).", "Together these used 20 vCPU-minutes."]}}